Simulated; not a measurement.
{"formula": "RhPdSn2", "space_group": "Pmc2_1", "property": "relaxed structure and formation energy", "method": {"name": "r²SCAN", "program": "dft", "known_error": "On alloys and other crystals with few anions or none in our tests, it missed measured formation enthalpies by 0.05 eV per atom and volumes by 1.5% on average. Its competing phases and elements may have used any of our builds. Put on one zero, their energies agreed within 0.13 meV per atom in nine of ten, but about one magnetic run in fifty ended in another state."}, "notes": ["A learned potential took the relaxation's first steps, and DFT finished it. No distortion of lower symmetry was looked for, except any that an order of spins or orbitals brings, so the crystal may be unstable against one.", "The values with spin–orbit coupling rest on a further run, with no atom moved. All the others leave it out.", "The hull is built from a list of measured and predicted phases of these elements, in the same method. Most of those were relaxed by a learned potential and then loosely by DFT, which in a few left the potential's cell as it was.", "In our tests the cohesive energies of 22 transition metals missed by 0.4 eV per atom on average, and a compound carries its elements' errors in proportion.", "The states at the Fermi level are averaged over about 0.1 eV.", "A label such as Sn1 counts that element's sites, in the structure's order.", "The formation energy is relative to fcc Rh, fcc Pd (ferromagnetic in r²SCAN, unlike the real metal; the moments lower that metal by about 10 meV per Pd atom) and grey Sn.", "Our list of phases has no other structure of this formula, so none was compared.", "r²SCAN puts grey tin, the reference for Sn, about 0.1 eV per atom too far below white tin, the metal (against the real difference in Mehl et al., arXiv:2010.07168). So a metal's formation energy can be about 0.1 eV too high for each Sn atom, as our fit to measured intermetallics also finds, with a wide scatter. That changes its energy above the hull only where elemental Sn is a competing phase."], "structure": {"cell": {"a": 3.926, "b": 6.585, "c": 5.887}, "sites": [["Rh", "2a", 0, 0.0438, 0], ["Pd", "2b", 0.5, 0.4473, 0.0157], ["Sn", "2a", 0, 0.3315, 0.312], ["Sn", "2b", 0.5, 0.1525, 0.7086]], "relaxed_in": "r²SCAN", "before_relaxation": {"source": "a guess, made by putting other elements into another crystal's structure, and relaxing or resizing it with learned potentials", "space_group": "Pmc2_1", "cell": {"a": 3.936, "b": 6.465, "c": 5.952}, "sites": [["Rh", "2a", 0, 0.0504, 0], ["Pd", "2b", 0.5, 0.4438, 0.0177], ["Sn", "2a", 0, 0.3345, 0.3184], ["Sn", "2b", 0.5, 0.1496, 0.7064]]}}, "values": {"formation_energy_eV_per_atom": -0.51, "energy_above_hull_meV_per_atom": 0, "cohesive_energy_eV_per_atom": 4.53, "band_gap_eV": 0.0, "states_at_fermi_level_per_eV_per_atom": 0.31, "unenhanced_sommerfeld_coefficient_mJ_per_K2_per_mol_of_atoms": 0.74, "density_g_per_cm3": 9.75, "volume_Å3_per_atom": 19.03, "magnetic_order": "none", "formation_energy_with_spin_orbit_eV_per_atom": -0.505, "band_gap_with_spin_orbit_eV": 0.0, "states_at_fermi_level_with_spin_orbit_per_eV_per_atom": 0.31, "dimensions_of_bonding": 3, "is_polar": true, "nearest_neighbours_Å": {"Rh–Sn": 2.64, "Pd–Sn": 2.65}, "neighbours": {"Rh": "6 Sn at 2.64 to 2.71 Å, 2 Rh at 3.00 Å and 2 Pd at 3.30 Å", "Pd": "6 Sn at 2.65 to 2.87 Å, 2 Pd at 3.02 Å and 2 Rh at 3.30 Å", "Sn1": "2 Rh at 2.64 and 2.71 Å, 4 Pd (2 at 2.72 and 2 at 2.73 Å) and 2 Sn at 3.27 Å", "Sn2": "4 Rh (2 at 2.65 and 2 at 2.70 Å), 2 Pd at 2.65 and 2.87 Å and 2 Sn at 3.27 Å"}, "lowest_mixture_of_other_formulas": [{"formula": "RhPd3Sn4", "space_group": "Pm", "share_of_atoms": 0.5, "formation_energy_eV_per_atom": -0.511, "structure_is_by_analogy": true}, {"formula": "Rh3PdSn4", "space_group": "Pm", "share_of_atoms": 0.5, "formation_energy_eV_per_atom": -0.501, "structure_is_by_analogy": true}], "energy_above_that_mixture_meV_per_atom": -4}, "notes_on_the_results": {"notes": ["The relaxed crystal is itself among the listed phases, one built by analogy with a form of RhPtSn₂.", "No lower state came from starting with parallel or opposed spins."]}, "run_times": {"relaxation_and_ground_state": ["The learned potential PET-MAD, first guess at the structure, which DFT may not use (8 atoms): 12 s on 4 vCPUs (AMD EPYC).", "r²SCAN single point, 9 runs (8 atoms): from 13 s (240 k-points, light settings) to 35 s (224 k-points, spin-polarised, light settings) on 4 vCPUs (AMD EPYC), summing to 3.2 min.", "r²SCAN single point, 4 runs (16 atoms, spin-polarised, light settings): from 16 s (120 k-points) to 24 s (5×5×5 k-mesh) on 16 vCPUs (AMD EPYC), summing to 82 s.", "r²SCAN relaxation (8 atoms, 240 k-points, 6 steps): 17 s on 16 vCPUs (AMD EPYC).", "r²SCAN single point with band energies (8 atoms, 280 k-points, bands at 256 k-points): 14 s on 16 vCPUs (AMD EPYC).", "r²SCAN single point with density of states (8 atoms, 128 k-points, 1,024-point k-mesh for the density of states): 31 s on 4 vCPUs (AMD EPYC).", "r²SCAN+SOC single point with density of states (8 atoms, 128 k-points, 1,024-point k-mesh for the density of states): 41 s on 16 vCPUs (AMD EPYC).", "Together these used 57 vCPU-minutes."]}}